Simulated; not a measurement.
{"formula": "Co2Ni", "space_group": "Cmcm", "property": "relaxed structure and formation energy", "method": {"name": "r²SCAN", "program": "dft", "known_error": "On magnetic metals in our tests, it missed measured formation enthalpies by 0.08 eV per atom and volumes by 2% on average. Its competing phases and elements may have used one too. Put on one zero, their energies agreed within 0.13 meV per atom in nine of ten, but about one magnetic run in fifty ended in another state."}, "notes": ["A learned potential took the relaxation's first steps, and DFT finished it. No distortion of lower symmetry was looked for, except any that an order of spins or orbitals brings, so the crystal may be unstable against one.", "The hull is built from a list of measured and predicted phases of these elements, in the same method. Most of those were relaxed by a learned potential and then loosely by DFT, which in a few left the potential's cell as it was.", "In our tests the cohesive energies of 22 transition metals missed by 0.4 eV per atom on average, and a compound carries its elements' errors in proportion.", "The states at the Fermi level are averaged over about 0.1 eV.", "The formation energy is relative to ferromagnetic fcc Co (lower in r²SCAN than its usual form) and ferromagnetic fcc Ni.", "Our list of phases has no other structure of this formula, so none was compared.", "r²SCAN puts the magnetic metals Cr, Fe and Co too low in energy beside many of their compounds, so one that has been made can seem unstable, most of all where that element is among its competing phases. In our tests, the formation energies of CoSb, Co₂P, Zr₂Co, HfCo₂, FeGe, FeSi and Cr₃Si lay about 0.1 to 0.2 eV per atom above measured ones, but those of Pt's alloys with Cr or Fe (CrPt₃, FePt, FePt₃ and Fe₃Pt) lay about as far below.", "r²SCAN can give a metal moments that are too large, or that the real one lacks, and can choose the wrong order."], "structure": {"cell": {"a": 7.41, "b": 4.304, "c": 3.984}, "sites": [["Co", "8g", 0.1675, 0.1626, 0.25], ["Ni", "4c", 0, 0.6608, 0.25]], "relaxed_in": "r²SCAN", "before_relaxation": {"source": "a calculated one from the Alexandria database", "space_group": "Cmcm", "cell": {"a": 7.478, "b": 4.332, "c": 4.022}, "sites": [["Co", "8g", 0.1673, 0.1639, 0.25], ["Ni", "4c", 0, 0.6643, 0.25]]}}, "values": {"formation_energy_eV_per_atom": -0.008, "energy_above_hull_meV_per_atom": 15, "cohesive_energy_eV_per_atom": 4.71, "band_gap_eV": 0.0, "states_at_fermi_level_per_eV_per_atom": 0.67, "unenhanced_sommerfeld_coefficient_mJ_per_K2_per_mol_of_atoms": 1.59, "density_g_per_cm3": 9.23, "volume_Å3_per_atom": 10.59, "magnetic_order": "ferromagnetic", "kind_of_order_is_decided_in_this_method": true, "net_moment_μB_per_formula_unit": 4.3, "dimensions_of_bonding": 3, "is_polar": false, "nearest_neighbours_Å": {"Co–Co": 2.43, "Ni–Ni": 2.43}, "neighbours": {"Co": "7 Co (2 at 2.43, 2 at 2.46 and 3 at 2.48 Å) and 5 Ni at 2.46 to 2.49 Å [anticuboctahedron]", "Ni": "2 Ni at 2.43 Å and 10 Co at 2.46 to 2.49 Å [anticuboctahedron]"}, "lowest_mixture_of_other_formulas": [{"formula": "Co3Ni", "space_group": "P6_3/mmc", "share_of_atoms": 0.667, "formation_energy_eV_per_atom": -0.021, "structure_is_from": "the Materials Project"}, {"formula": "CoNi", "space_group": "Pmma", "share_of_atoms": 0.333, "formation_energy_eV_per_atom": -0.024, "structure_is_from": "our own calculations"}], "energy_above_that_mixture_meV_per_atom": 15}, "notes_on_the_results": {"notes": ["The relaxed crystal is itself among the listed phases, one from Alexandria."]}, "run_times": {"relaxation_and_ground_state": ["The learned potential PET-OMat, first guess at the structure, which DFT may not use (6 atoms): 8 s on 4 vCPUs (AMD EPYC).", "r²SCAN single point, 14 runs: from 4 s (6 atoms, 126 k-points, spin-polarised) to 44 s (6 atoms, 672 k-points, spin-polarised, light settings) on 4 vCPUs (AMD EPYC), summing to 4.1 min.", "r²SCAN single point, 5 runs (12 atoms, spin-polarised): from 6 s (400 k-points, light settings) to 20 s (720 k-points) on 16 vCPUs, summing to 63 s.", "r²SCAN relaxation, 7 runs (spin-polarised): from 6 s (6 atoms, 600 k-points, 4 steps) to 37 s (12 atoms, 720 k-points, 6 steps) on 16 vCPUs (AMD EPYC), summing to 2.6 min.", "r²SCAN single point (6 atoms, 672 k-points, spin-polarised, light settings): 20 s on 4 vCPUs (AMD EPYC).", "r²SCAN single point, 2 runs (12 atoms, spin-polarised, light settings): 30 s (400 k-points) and 62 s (336 k-points) on 16 vCPUs (AMD EPYC).", "r²SCAN single point, with its SCF unconverged (12 atoms, 336 k-points, spin-polarised, light settings): 2.6 min on 4 vCPUs (AMD EPYC).", "r²SCAN single point with band energies (6 atoms, 1,344 k-points, bands at 504 k-points, spin-polarised): 12 s on 16 vCPUs (AMD EPYC).", "Together these used 1.9 vCPU-hours."]}}